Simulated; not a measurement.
{"formula": "Ru2TaSn", "space_group": "I4/mmm", "property": "relaxed structure and formation energy", "method": {"name": "r²SCAN", "program": "dft", "known_error": "On alloys and other crystals with few anions or none in our tests, it missed measured formation enthalpies by 0.05 eV per atom and volumes by 1.5% on average. Its competing phases and elements may have used any of our builds. Put on one zero, their energies agreed within 0.13 meV per atom in nine of ten, but about one magnetic run in fifty ended in another state."}, "notes": ["A learned potential took the relaxation's first steps, and DFT finished it. No distortion of lower symmetry was looked for, except any that an order of spins or orbitals brings, so the crystal may be unstable against one.", "The values with spin–orbit coupling rest on a further run, with no atom moved. All the others leave it out.", "The hull is built from a list of measured and predicted phases of these elements, in the same method. Most of those were relaxed by a learned potential and then loosely by DFT, which in a few left the potential's cell as it was.", "In our tests the cohesive energies of 22 transition metals missed by 0.4 eV per atom on average, and a compound carries its elements' errors in proportion.", "The states at the Fermi level are averaged over about 0.1 eV.", "The formation energy is relative to hcp Ru, bcc Ta and grey Sn.", "r²SCAN puts grey tin, the reference for Sn, about 0.1 eV per atom too far below white tin, the metal (against the real difference in Mehl et al., arXiv:2010.07168). So a metal's formation energy can be about 0.1 eV too high for each Sn atom, as our fit to measured intermetallics also finds, with a wide scatter. That changes its energy above the hull only where elemental Sn is a competing phase."], "values": {"formation_energy_eV_per_atom": -0.348, "energy_above_hull_meV_per_atom": 0, "cohesive_energy_eV_per_atom": 6.3, "band_gap_eV": 0.0, "states_at_fermi_level_per_eV_per_atom": 0.34, "unenhanced_sommerfeld_coefficient_mJ_per_K2_per_mol_of_atoms": 0.8, "density_g_per_cm3": 13.05, "volume_Å3_per_atom": 15.96, "magnetic_order": "none", "formation_energy_with_spin_orbit_eV_per_atom": -0.349, "band_gap_with_spin_orbit_eV": 0.0, "states_at_fermi_level_with_spin_orbit_per_eV_per_atom": 0.34, "dimensions_of_bonding": 3, "is_polar": false, "nearest_neighbours_Å": {"Ru–Sn": 2.76, "Ru–Ta": 2.76}, "neighbours": {"Ru": "4 Ta at 2.76 Å, 4 Sn at 2.76 Å and 4 Ru at 3.04 Å", "Ta": "8 Ru at 2.76 Å and 4 Sn at 3.04 Å", "Sn": "8 Ru at 2.76 Å and 4 Ta at 3.04 Å"}, "lowest_mixture_of_other_formulas": [{"formula": "Ta2Ru3Sn2", "space_group": "R3m", "share_of_atoms": 0.875, "formation_energy_eV_per_atom": -0.39, "structure_is_from": "OQMD"}, {"formula": "Ru", "share_of_atoms": 0.125}], "energy_above_that_mixture_meV_per_atom": -7}, "structure": {"cell": {"a": 4.294, "c": 6.925}, "sites": [["Ru", "4d", 0, 0.5, 0.25], ["Ta", "2a", 0, 0, 0], ["Sn", "2b", 0, 0, 0.5]], "relaxed_in": "r²SCAN", "before_relaxation": {"source": "a calculated one from the Open Quantum Materials Database", "space_group": "I4/mmm", "cell": {"a": 4.32, "c": 6.993}, "sites": [["Ru", "4d", 0, 0.5, 0.25], ["Ta", "2a", 0, 0, 0], ["Sn", "2b", 0, 0, 0.5]]}}, "notes_on_the_results": {"notes": ["Another structure of this formula, one from the Materials Project in space group I4/mmm too but with its atoms arranged differently, lies 26 meV per atom above the crystal.", "The relaxed crystal is itself among the listed phases, one from OQMD.", "No lower state came from starting with parallel or opposed spins. The first, coarse run had moments, which died in the relaxation."]}, "run_times": {"relaxation_and_ground_state": ["The learned potential PET-MAD, first guess at the structure, which DFT may not use (4 atoms): 16 s on 4 vCPUs (AMD EPYC).", "r²SCAN single point, 12 runs: from 6 s (4 atoms, 9×9×9 k-mesh, light settings) to 24 s (8 atoms, 432 k-points, spin-polarised, light settings) on 4 vCPUs (AMD EPYC), summing to 2.3 min.", "r²SCAN relaxation, 2 runs (4 atoms, 600 k-points, spin-polarised, 5 steps): 16 to 17 s each on 4 vCPUs (AMD EPYC).", "r²SCAN relaxation (4 atoms, 3,456 k-points, 4 steps): 9 s on 16 vCPUs (AMD EPYC).", "r²SCAN single point with band energies (4 atoms, 9×9×9 k-mesh, bands at 307 k-points): 11 s on 4 vCPUs (AMD EPYC).", "r²SCAN single point with density of states (4 atoms, 14×14×14 k-mesh): 16 s on 4 vCPUs (AMD EPYC).", "r²SCAN+SOC single point with density of states (4 atoms, 14×14×14 k-mesh): 21 s on 16 vCPUs (AMD EPYC).", "Together these used 22 vCPU-minutes."]}}